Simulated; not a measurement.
{"series": "desorption of a group V dimer, as the face changes (reaction: 2 As (top layer) → As₂(g) + a dimer vacancy; crystal: GaAs; cover of the other sites: none; strain: strained by +3.0% in its plane; at the two atoms of one dimer (bare As and bare As))", "what_changes": "the face", "about": "These values are gathered from the members' own records, and the series may have further members that aren't given here. A pair of members is compared in the methods that have both. The methods disagree on it if two put it in opposite orders, each by more than any stated margin, and it's otherwise too close to tell if one is within that margin. Signs are counted likewise. A percentage is null where the mean size is within the margin. Agreement between methods doesn't show that they're right.", "quantities": [{"quantity": "the reaction energy, in eV", "methods_and_checks": ["Plane-wave PAW DFT on slabs in the DFT code, with no zero-point terms. A learned potential proposed the structures, r²SCAN+rVV10 converged them, and any other method is a single point on those. This sort of step hasn't been checked against measurements. Where 17 of our saddles' energies from the gas were set against experiments, mostly for small molecules on silicon and metals, r²SCAN+rVV10 was off by 0.38 eV on average (70% of their mean size), and too low in 16. On the same structures the error was 0.30 eV (55%) in rev-vdW-DF2, 0.28 eV (51%) in RPBE. RPBE has no dispersion term, so can put a state that dispersion binds, as it does a large adsorbed molecule, far too high. The methods' agreement is therefore also counted without it."], "members": [{"member": "(001)-c(4×4)β", "note": "Its own record lists a doubt.", "r²SCAN+rVV10": 4.38, "HSE06-D3(BJ)": 4.95, "rev-vdW-DF2": 4.07, "RPBE": 3.4}, {"member": "(001)-β2(2×4)", "note": "Its own record lists a doubt.", "r²SCAN+rVV10": 3.56, "HSE06-D3(BJ)": 3.92, "rev-vdW-DF2": 3.02, "RPBE": 2.42, "ωB97M-V": 3.51}], "agreement": {"margin": 0.03, "all methods but RPBE": {"on_each_member's_sign": {"agree": 2, "disagree": 0}, "on_each_pair's_order": {"agree": 1, "disagree": 0}}, "all methods": {"on_each_member's_sign": {"agree": 2, "disagree": 0}, "on_each_pair's_order": {"agree": 1, "disagree": 0}}, "HSE06-D3(BJ) against r²SCAN+rVV10": {"on_each_member's_sign": {"agree": 2, "disagree": 0}, "on_each_pair's_order": {"agree": 1, "disagree": 0}, "mean_difference": 0.465, "mean_absolute_difference_as_percent_of_the_mean_size": 11.7, "mean_absolute_difference_in_changes_between_members_as_percent_of_their_mean_size": 25.6}, "rev-vdW-DF2 against r²SCAN+rVV10": {"on_each_member's_sign": {"agree": 2, "disagree": 0}, "on_each_pair's_order": {"agree": 1, "disagree": 0}, "mean_difference": -0.425, "mean_absolute_difference_as_percent_of_the_mean_size": 10.7, "mean_absolute_difference_in_changes_between_members_as_percent_of_their_mean_size": 28.0}, "RPBE against r²SCAN+rVV10": {"on_each_member's_sign": {"agree": 2, "disagree": 0}, "on_each_pair's_order": {"agree": 1, "disagree": 0}, "mean_difference": -1.06, "mean_absolute_difference_as_percent_of_the_mean_size": 26.7, "mean_absolute_difference_in_changes_between_members_as_percent_of_their_mean_size": 19.5}}}]}